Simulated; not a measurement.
{"formula": "Ag3SbO4", "space_group": "P4_122", "property": "Pockels effect", "method": {"name": "r²SCAN perturbation theory for χ⁽²⁾, the Raman tensors, the Born charges and the vibrations at Γ, in a clamped cell at 0 K and at low optical frequency", "program": "The DFT code, with our own scripts for combining those by Veithen, Gonze and Ghosez's formula", "known_error": "The error of these figures isn't known, since our tests against measurement counted no such run."}, "notes": ["The values leave out spin–orbit coupling.", "The remaining notes are on the crystal's structure and ground state.", "r²SCAN puts Cu's and Ag's filled d levels too high, so such a compound's gap is typically 0.8 to 1.5 eV too narrow, and can close."], "caution": "Some of these results are doubtful; see the notes after them.", "values": {"largest_r_pm_per_V": null, "largest_n3r_pm_per_V": null, "largest_n3r_over_the_permittivity_along_the_field_pm_per_V": null}, "structure": {"cell": {"a": 7.15, "c": 8.735}, "sites": [["Ag", "4a", 0, 0.1804, 0], ["Ag", "4a", 0, 0.7374, 0], ["Ag", "4b", 0.5, 0.7992, 0], ["Sb", "4b", 0.5, 0.2791, 0], ["O", "8d", 0.0866, 0.3047, 0.7337], ["O", "8d", 0.3042, 0.4842, 0.9799]], "relaxed_in": "r²SCAN", "starting_structure": "a calculated one from the Materials Project"}, "ground_state": {"method": "r²SCAN", "program": "dft", "energy_above_hull_meV_per_atom": 6, "magnetic_order": "none"}, "notes_on_the_results": {"notes": ["This run failed a check, so its figures are only in these notes, as calculated, and aren't given as values. In r²SCAN the gap is only 0.25 eV, under our limit of 0.3 eV, below which a response of third order may be far off. In r²SCAN the least direct gap is only 0.61 eV, under our limit of 0.7 eV, below which a response of third order depends strongly on the gap, and may not be converged.", "No r is given. A vibration at Γ is imaginary, at 23i cm⁻¹, so in r²SCAN the crystal would distort, unless zero-point motion or heat holds it. The ions' response is given only at a minimum. That vibration's kinetic energy is 91% Ag. Moving the atoms along the vibration at 23i cm⁻¹ would lower the space group to P4_1.", "The electrons' response keeps r²SCAN's own gap, which is about 0.3 eV on its k-mesh, though a mesh can miss the band edges. Symmetry forbids their part of r at low frequency. Their refractive index at low frequency is 2.461 for light polarised across c and 2.463 along it."]}, "run_times": {"this_property": ["r²SCAN DFPT Raman tensors and χ⁽²⁾ with their ground state (32 atoms, 48 k-points, 294-point k-mesh for the density and further k-points of its own for the field's response): 30 min on 16 vCPUs (AMD EPYC).", "r²SCAN DFPT Γ-point phonons, permittivity and Born charges with their ground state (32 atoms, 96 k-points, further k-points of its own for the field's response): 9.0 min on 16 vCPUs (AMD EPYC).", "r²SCAN DFPT Γ-point phonons with their ground state (32 atoms, 360 k-points): 19 min on 16 vCPUs (AMD EPYC).", "Together these used 16 vCPU-hours."]}}